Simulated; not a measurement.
{"formula": "Bi2MgSe4", "space_group": "R-3m", "property": "point defect", "of": {"defect": "Li on Mg's site"}, "method": {"name": "DD-RSH-CAM supercell at one k-point, with the atoms held where r²SCAN+rVV10 left them after a search in PBEsol, and corrected for its size", "program": "VASP 6.6.1, with our DFT code for the band gap and the permittivities, and pydefect 0.10.1 for the correction", "known_error": "Four deep acceptors' levels were 0.4 to 1.2 eV deeper than measured."}, "notes": ["Charges from +1 to −1 were calculated, in a supercell of 49 atoms whose images lie 10.8 Å apart. There, at one mean-value k-point, away from Γ, VASP relaxed eight defect structures with PBEsol, and then, with r²SCAN+rVV10, the best at each charge that the defect held. A relaxation stops, often at its first step in the second functional, once it is predicted to gain under 4 meV more in the first or 8 meV in the second, and that gain is counted. One that runs out of steps may have up to 50 meV left. The size correction (after Kumagai and Oba) uses a static permittivity of 14 to 53 by axis.", "Only the nearest neighbours are listed, so longer bonds may be left out.", "A shallow level's depth isn't the hybrid's own, since the model takes its mass and permittivity from the study in r²SCAN.", "The remaining notes are on the crystal's structure and ground state.", "The ground state's two gaps alone don't show whether spin–orbit coupling has inverted the bands.", "Without spin–orbit coupling, the gap in r²SCAN+rVV10 of a compound of Pb, Bi or Po can be far wider than the real one, as it is in PbTe and Bi₂Te₃.", "With spin–orbit coupling a gap in r²SCAN+rVV10 is usually too narrow, unless the bands are inverted, so it needn't be nearer the real one than the gap without."], "caution": "Some of these results are doubtful; see the notes after them.", "values": {"host_band_gap_eV": 1.21, "stable_charges": [0, -1], "transition_levels": [{"charges": "0/-1", "above_valence_band_eV": 0.0, "below_conduction_band_eV": 1.21, "kind": "shallow acceptor"}]}, "structure": {"cell": {"a": 4.072, "c": 39.001}, "sites": [["Mg", "3a", 0, 0, 0], ["Bi", "6c", 0, 0, 0.4226], ["Se", "6c", 0, 0, 0.1296], ["Se", "6c", 0, 0, 0.2958]], "relaxed_in": "r²SCAN+rVV10", "starting_structure": "a guess, made by putting other elements into a known structure and scaling its cell"}, "ground_state": {"method": "r²SCAN+rVV10", "program": "our DFT code", "energy_above_hull_meV_per_atom": 12, "magnetic_order": "none"}, "notes_on_the_results": {"notes": ["VASP then ran DD-RSH-CAM on two of the defect's structures and on the perfect cell, with the atoms held. Those are the states that were stable in r²SCAN or might become so, and the hybrid hasn't tested any other charge. The valence-band top is the perfect cell's highest level, moved by r²SCAN's step from its k-point to the true top, and the gap of 1.2 eV is DD-RSH-CAM's by our DFT code. These values leave out spin–orbit coupling, which narrows the ground state's gap by 0.65 eV. DD-RSH-CAM's share of exact exchange falls from 100% at short range to 9% at long range, which is the inverse of the crystal's electronic permittivity, and is half way between at 0.4 Å.", "As the Fermi level rises through the gap, the defect's charge goes from 0 to −1. (0/−1) is shallow: no deeper state of its hole was found, and a hydrogen-like model with a calculated band mass of 0.51 free-electron masses binds it by under 0.01 eV. No positive state was found to be stable in the gap.", "Counting from the valence-band top, the study from r²SCAN+rVV10's energies, in HSE06's gap of 1.2 eV, has (0/−1) shallow, under 0.01 eV from the valence-band top by a hydrogen-like model.", "At a charge of −1, it has 6 Se at 2.78 to 2.87 Å, where Mg had 6 Se at 2.77 Å.", "In DD-RSH-CAM some of the charge is in a band at a charge of 0, so that state is left out.", "These further numbers aren't settled. A state at a charge of 0 isn't counted, since some of the charge is in a band. If it is counted, then by DD-RSH-CAM's own states, at 0 and −1, (0/−1) lies 0.18 eV inside the valence band. The energy of so spread a hole depends on the cell. At its one k-point, the perfect crystal's highest filled level lies 0.33 eV below the valence-band top, and the hole gains up to 0.15 eV by exchange with itself."]}, "run_times": {"this_property": ["Our DFT code, r²SCAN DFPT permittivity and Born charges with their ground state (7 atoms, 128 k-points, 432-point k-mesh for the density and further k-points of its own for the field's response): 47 s on 16 vCPUs (AMD EPYC).", "Our DFT code, RPA@r²SCAN dielectric matrix at one q-point with its ground state (7 atoms, 4 k-points, 779 empty bands, 150 eV screening cutoff): 8 s on 16 vCPUs (AMD EPYC).", "Our DFT code, DD-RSH-CAM single point (7 atoms, 100 k-points): 40 s on 16 vCPUs (AMD EPYC).", "Our DFT code, DD-RSH-CAM's screened stand-in single point with band energies (7 atoms, 100 k-points, bands at 3 k-points): 89 s on 16 vCPUs (AMD EPYC).", "Our DFT code, r²SCAN single point, 2 runs (7 atoms): 7 s (64 k-points) and 13 s (256 k-points) on 4 vCPUs (AMD EPYC).", "Our DFT code, r²SCAN single point with band energies, 2 runs (7 atoms, 64 k-points): 6 s (bands at 3 k-points) and 12 s (bands at 48 k-points) on 4 vCPUs (AMD EPYC).", "Our DFT code, HSE06 single point with band energies (7 atoms, 100 k-points, bands at 3 k-points): 56 s on 16 vCPUs (AMD EPYC).", "Our DFT code, r²SCAN single point with band energies (7 atoms, 98 k-points, bands at 4 k-points): 7 s on 4 vCPUs (AMD EPYC).", "Our DFT code, r²SCAN DFPT Γ-point phonons, permittivity and Born charges with their ground state (7 atoms, 128 k-points, 432-point k-mesh for the density and further k-points of its own for the field's response): 67 s on 16 vCPUs (AMD EPYC).", "pydefect, finite-size charge corrections, 8 runs: 2 to 3 s each on 4 vCPUs, summing to 17 s.", "Its runs, timed or not, include those on the perfect crystal, and the semilocal search for the defect's structures."]}}